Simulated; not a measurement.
{"material": "amorphous Zr₀.₆Mg₀.₄O₁.₆ on GaN", "family": "amorphous insulators on GaN and silicon carbide", "design": {"channel": "GaN", "host": "Zr", "guest": "Mg", "share": 0.4, "nitrogen": 0}, "what": "one cell of amorphous Zr₀.₆Mg₀.₄O₁.₆", "formula": "Mg16Zr24O64", "method": "Quenched from the melt with the learned potential PET-MAD, which also gave the vibrations, and relaxed with its cell in r²SCAN (our DFT code). The gap with vibrations is from one snapshot, so its difference from the gap at rest is noisy. A gap is at Γ. It passes over one filled level for every 20 anions, and up to as many empty ones that are spread over fewer than ten atoms. The optical permittivity is from r²SCAN in VASP.", "check_against_measurements": {"summary": "Barriers for holes were compared with 18 photoemission values from three groups, mostly of simple oxides on GaN. A change of insulator within one group's values was 0.63 eV off, against 1.03 eV for predicting no change, but among the metal oxides alone it was hardly better than predicting no change. Barriers for electrons failed the same check (1.6 eV off, no better than no change), and oxynitrides, the interface's own dipole and the other properties are unchecked.", "properties": {"barrier for holes": {"bar": "missed, with an error in a change of 0.63 eV, where 0.5 was allowed and predicting no change gives 1.03", "least_change_taken_as_resolved": "0.65 eV"}}, "failed": {"barrier for electrons": "an error in a change of 1.63 eV, against a bar of 0.50 and 1.60 for predicting no change"}}, "known_limit": "Against 12 measured cases on GaN and SiC, ten of this method's conduction edges were within about 0.8 eV, as often high as low. MgO's was about 3 eV too low, and that of an oxide of Al and Ti 1.5 eV too high. So a change in the barrier for electrons between insulators was no better than predicting none.", "caveats": ["By our own rule, a cell is partly crystallised if its cations' strongest Bragg peak is over half a perfect crystal's. Glassy ones have 0.15 to 0.4 of it, and some lie between.", "The hybrid's gaps of these glasses can miss those of real films by about 2 eV either way. Silica's is 9.9 eV against a measured 8.9 (Afanas'ev and Stesmans, 2000), and MgO's barriers on GaN are 2.3 eV for holes and 0.1 for electrons, against a measured 1.2 and 2.8 (Supardan and colleagues, 2019)."], "quench_ps": 13.8, "partly_crystallised": false, "density_g_cm3": 4.605, "optical_permittivity_zz": 3.909, "gap_ev": {"r2scan": 4.404, "hse06": 5.52, "dielectric_dependent_pbe0": 6.345, "dielectric_dependent_pbe0_with_vibrations": 6.049}, "cations": {"Mg": {"anions_around": 5.0, "median_bond_angstrom": 2.042}, "Zr": {"anions_around": 6.583, "median_bond_angstrom": 2.128}}, "largest_force_left_ev_angstrom": 0.051, "structure_from_learned_potential": {"lattice_angstrom": [[10.923, 0.0, 0.0], [0.0, 10.923, 0.0], [0.0, 0.0, 10.923]], "sites_fractional": [["Mg", 0.1686, 0.5612, 0.7695], ["Mg", 0.7576, 0.0636, 0.861], ["O", 0.1773, 0.1305, 0.6146], ["Zr", 0.9943, 0.8509, 0.8701], ["O", 0.0363, 0.7951, 0.2459], ["O", 0.054, 0.3143, 0.7348], ["O", 0.0242, 0.6675, 0.7555], ["Zr", 0.8714, 0.5955, 0.8369], ["O", 0.8369, 0.3328, 0.1717], ["Zr", 0.9524, 0.0956, 0.0839], ["Mg", 0.8579, 0.5026, 0.1217], ["O", 0.8586, 0.9648, 0.2131], ["Zr", 0.2626, 0.4735, 0.4421], ["Zr", 0.7198, 0.918, 0.4152], ["Mg", 0.0128, 0.3239, 0.2426], ["Mg", 0.2955, 0.097, 0.4868], ["O", 0.6286, 0.3035, 0.5819], ["O", 0.9272, 0.7083, 0.9859], ["O", 0.4647, 0.8056, 0.0137], ["O", 0.6159, 0.909, 0.573], ["O", 0.682, 0.77, 0.052], ["Mg", 0.2734, 0.0447, 0.2192], ["Zr", 0.0144, 0.1245, 0.6904], ["O", 0.4785, 0.7644, 0.3733], ["Zr", 0.5207, 0.1346, 0.1654], ["O", 0.8852, 0.4451, 0.9484], ["O", 0.2329, 0.6882, 0.0327], ["Zr", 0.5216, 0.8088, 0.1963], ["Zr", 0.5738, 0.6399, 0.9748], ["O", 0.8343, 0.7847, 0.7505], ["O", 0.6521, 0.3383, 0.8305], ["O", 0.3327, 0.2219, 0.8356], ["O", 0.4233, 0.5982, 0.883], ["O", 0.7767, 0.7533, 0.518], ["Zr", 0.0255, 0.3155, 0.9185], ["O", 0.8606, 0.6303, 0.2397], ["Zr", 0.5124, 0.4358, 0.1845], ["Zr", 0.025, 0.6186, 0.3245], ["O", 0.4154, 0.4031, 0.6902], ["O", 0.3212, 0.8614, 0.224], ["O", 0.6868, 0.6091, 0.8237], ["O", 0.9604, 0.152, 0.2783], ["Zr", 0.4773, 0.9712, 0.6843], ["Zr", 0.3335, 0.7785, 0.8904], ["O", 0.3463, 0.9142, 0.5421], ["O", 0.5228, 0.2975, 0.0445], ["O", 0.4643, 0.4508, 0.3729], ["Zr", 0.2047, 0.5272, 0.0952], ["O", 0.0771, 0.2522, 0.0824], ["O", 0.3125, 0.2986, 0.4774], ["O", 0.7071, 0.1054, 0.4178], ["O", 0.0763, 0.4217, 0.3921], ["O", 0.8336, 0.0809, 0.7028], ["Mg", 0.7716, 0.1942, 0.2729], ["O", 0.0398, 0.4971, 0.1665], ["Mg", 0.7638, 0.1784, 0.5708], ["Zr", 0.2964, 0.7977, 0.4027], ["O", 0.0716, 0.1198, 0.8753], ["O", 0.9277, 0.2497, 0.5453], ["O", 0.8534, 0.4832, 0.6846], ["Zr", 0.9518, 0.7738, 0.5829], ["O", 0.5966, 0.2829, 0.2755], ["O", 0.1749, 0.4639, 0.6128], ["Mg", 0.6745, 0.452, 0.6844], ["O", 0.0427, 0.9162, 0.6986], ["O", 0.3235, 0.9461, 0.7895], ["O", 0.5738, 0.9783, 0.2327], ["O", 0.1228, 0.7856, 0.493], ["O", 0.103, 0.0047, 0.1417], ["Mg", 0.5158, 0.6097, 0.4433], ["Zr", 0.7197, 0.3115, 0.0067], ["Zr", 0.9915, 0.4167, 0.5741], ["Zr", 0.0202, 0.9769, 0.3297], ["O", 0.9066, 0.9329, 0.4695], ["O", 0.6669, 0.4888, 0.0691], ["O", 0.4492, 0.1434, 0.596], ["O", 0.2183, 0.6056, 0.2967], ["O", 0.4098, 0.1394, 0.3254], ["O", 0.8797, 0.9572, 0.9669], ["O", 0.8636, 0.2061, 0.9378], ["O", 0.4947, 0.6147, 0.1585], ["O", 0.3449, 0.6244, 0.5093], ["Mg", 0.3446, 0.2792, 0.004], ["Mg", 0.4151, 0.5892, 0.6906], ["Mg", 0.2123, 0.8621, 0.654], ["Zr", 0.6668, 0.7475, 0.67], ["O", 0.5804, 0.0784, 0.801], ["O", 0.1927, 0.0043, 0.3738], ["O", 0.1616, 0.8797, 0.9388], ["O", 0.2693, 0.7019, 0.7339], ["O", 0.1591, 0.457, 0.924], ["O", 0.3546, 0.1086, 0.0708], ["Mg", 0.2455, 0.063, 0.9031], ["Mg", 0.1684, 0.8319, 0.1202], ["O", 0.3325, 0.4012, 0.1393], ["O", 0.9663, 0.601, 0.4988], ["Mg", 0.2517, 0.2947, 0.6714], ["Zr", 0.8338, 0.7924, 0.1473], ["Zr", 0.5047, 0.2552, 0.7521], ["Zr", 0.4988, 0.2664, 0.4438], ["O", 0.5137, 0.799, 0.7633], ["O", 0.7014, 0.1432, 0.0945], ["O", 0.6985, 0.7921, 0.2841], ["O", 0.5862, 0.5926, 0.6048]]}, "structure_after_r2scan": {"lattice_angstrom": [[11.077, 0.024, -0.422], [0.024, 11.031, 0.254], [-0.422, 0.254, 10.652]], "sites_fractional": [["Mg", 0.1589, 0.5879, 0.7601], ["Mg", 0.7671, 0.0692, 0.8561], ["O", 0.1856, 0.1027, 0.634], ["Zr", 0.0062, 0.874, 0.8575], ["O", 0.0308, 0.7975, 0.2206], ["O", 0.0626, 0.2943, 0.7399], ["O", 0.0181, 0.6899, 0.7474], ["Zr", 0.8808, 0.6233, 0.8599], ["O", 0.8282, 0.3344, 0.1894], ["Zr", 0.9858, 0.096, 0.0633], ["Mg", 0.8309, 0.5125, 0.1394], ["O", 0.8795, 0.985, 0.1885], ["Zr", 0.249, 0.4695, 0.4492], ["Zr", 0.7007, 0.9197, 0.3998], ["Mg", 0.0097, 0.3291, 0.2394], ["Mg", 0.2901, 0.0997, 0.4915], ["O", 0.6301, 0.2951, 0.5907], ["O", 0.9857, 0.7315, 0.9864], ["O", 0.5041, 0.7703, 0.0202], ["O", 0.6227, 0.9213, 0.5738], ["O", 0.7638, 0.7005, 0.997], ["Mg", 0.286, 0.0316, 0.2272], ["Zr", 0.0113, 0.1215, 0.6782], ["O", 0.4911, 0.7781, 0.4053], ["Zr", 0.5242, 0.1442, 0.1996], ["O", 0.8537, 0.4597, 0.9653], ["O", 0.2573, 0.6796, 0.035], ["Zr", 0.509, 0.798, 0.2104], ["Zr", 0.5968, 0.6294, 0.9451], ["O", 0.8272, 0.7875, 0.7419], ["O", 0.6369, 0.3485, 0.8429], ["O", 0.3343, 0.227, 0.8408], ["O", 0.4326, 0.5848, 0.8675], ["O", 0.7652, 0.755, 0.4993], ["Zr", 0.9803, 0.3477, 0.8976], ["O", 0.8591, 0.6479, 0.2442], ["Zr", 0.4931, 0.4403, 0.1923], ["Zr", 0.0224, 0.6246, 0.3305], ["O", 0.4146, 0.3864, 0.651], ["O", 0.3213, 0.8458, 0.2293], ["O", 0.6981, 0.5972, 0.797], ["O", 0.999, 0.15, 0.267], ["Zr", 0.4965, 0.9689, 0.6934], ["Zr", 0.3481, 0.7692, 0.8902], ["O", 0.3516, 0.9136, 0.561], ["O", 0.5124, 0.3001, 0.0595], ["O", 0.4205, 0.4462, 0.3779], ["Zr", 0.1766, 0.5316, 0.0907], ["O", 0.0695, 0.2712, 0.0539], ["O", 0.2742, 0.2882, 0.4806], ["O", 0.7181, 0.1009, 0.3972], ["O", 0.0639, 0.4299, 0.3987], ["O", 0.8375, 0.0816, 0.6974], ["Mg", 0.8148, 0.1605, 0.263], ["O", 0.0191, 0.5038, 0.1677], ["Mg", 0.7592, 0.1798, 0.5552], ["Zr", 0.3036, 0.8013, 0.4236], ["O", 0.0603, 0.0755, 0.8736], ["O", 0.9243, 0.2528, 0.5382], ["O", 0.8805, 0.4608, 0.7222], ["Zr", 0.9437, 0.7745, 0.5727], ["O", 0.5724, 0.3029, 0.3014], ["O", 0.1711, 0.4674, 0.6275], ["Mg", 0.6893, 0.4455, 0.6912], ["O", 0.0384, 0.92, 0.673], ["O", 0.3577, 0.9497, 0.8124], ["O", 0.5442, 0.9725, 0.2633], ["O", 0.1003, 0.7778, 0.4556], ["O", 0.1265, 0.9965, 0.1296], ["Mg", 0.5003, 0.6018, 0.4258], ["Zr", 0.7072, 0.3114, 0.0279], ["Zr", 0.9902, 0.4175, 0.5806], ["Zr", 0.0302, 0.9576, 0.3241], ["O", 0.8993, 0.9295, 0.4447], ["O", 0.6427, 0.4907, 0.0785], ["O", 0.4423, 0.1415, 0.6103], ["O", 0.2058, 0.595, 0.2897], ["O", 0.4037, 0.1468, 0.3476], ["O", 0.8784, 0.9518, 0.9601], ["O", 0.8496, 0.2119, 0.9424], ["O", 0.5223, 0.6119, 0.2398], ["O", 0.337, 0.6266, 0.5101], ["Mg", 0.3386, 0.2768, 0.0126], ["Mg", 0.4202, 0.5702, 0.6797], ["Mg", 0.2192, 0.9122, 0.6759], ["Zr", 0.6629, 0.7393, 0.65], ["O", 0.5921, 0.084, 0.8111], ["O", 0.204, 0.9878, 0.3787], ["O", 0.1846, 0.8757, 0.9227], ["O", 0.2672, 0.7226, 0.7301], ["O", 0.0999, 0.4949, 0.9104], ["O", 0.3609, 0.1085, 0.0845], ["Mg", 0.2579, 0.0555, 0.9125], ["Mg", 0.1709, 0.8196, 0.1068], ["O", 0.3148, 0.4132, 0.1213], ["O", 0.9539, 0.5973, 0.5071], ["Mg", 0.2438, 0.2847, 0.6758], ["Zr", 0.8514, 0.8065, 0.1266], ["Zr", 0.5023, 0.2507, 0.7641], ["Zr", 0.4732, 0.2814, 0.4668], ["O", 0.5342, 0.7904, 0.7686], ["O", 0.6867, 0.1477, 0.1192], ["O", 0.6993, 0.8216, 0.2312], ["O", 0.583, 0.5802, 0.592]]}, "run_times": ["r²SCAN and HSE06 on the channel's crystal in our DFT code (4 atoms): 11 s on 16 vCPUs (Intel Xeon).", "melt, quench and vibrations of the glass with PET-MAD, 6 runs (104 atoms): 2,075 to 2,590 s each on 4 vCPUs (AMD EPYC).", "r²SCAN relaxation of the glass in our DFT code, 6 runs (104 atoms): 105 to 315 s each on 16 vCPUs (AMD EPYC, Intel Xeon).", "levels of the glass in our DFT code, once with HSE06 and twice with dielectric-dependent PBE0, 6 runs (104 atoms): 206 to 474 s each on 16 vCPUs (AMD EPYC, Intel Xeon).", "melt and quench of the insulator on the channel with PET-MAD, 10 runs (294 atoms): 621 to 2,118 s each on 16 vCPUs (AMD EPYC, Intel Xeon).", "r²SCAN relaxation of the stack in our DFT code, 10 runs (384 atoms): 362 to 664 s each on 16 vCPUs (AMD EPYC, Intel Xeon)."]}